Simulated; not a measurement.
{"formula": "SnO2", "crystal": "SnO2", "space_group": "P4_2/mnm", "property": "how much a point defect lowers the lattice thermal conductivity", "of": {"defect": "Na on Sn's site", "site": "2a (0, 0, 0)", "charge": -3, "unpaired_electrons": 0, "guest's_distance_from_that_site_in_r²SCAN_Å": 0.0, "masses_amu": {"Na": 23.0, "Sn": 118.7}, "1e20_per_cm3_as_percent_of_the_atoms": 0.12}, "series": ["Defects on Sn's site in SnO2, at a charge of −3, as scatterers of heat", "Na on Sn's site in SnO2, at each charge, as a scatterer of heat", "Na on Sn's site in different crystals, at a charge of −3, as a scatterer of heat"], "method": {"programs": "VASP 6.6.1 for the forces, phono3py 4.13 for three-phonon scattering and the Boltzmann equation, FourPhonon 1.3 for four-phonon scattering, and our own scripts for the sum over the three lowest branches, isotope scattering (by Tamura's formula), relaxations, force constants and T-matrix", "steps": ["The defect's spin and starting structure were taken from a separate search of ours in VASP, among several structures. By that search's energies in r²SCAN, set against HSE06's band edges, this is its stable charge for Fermi levels from 2.1 to 2.85 eV above the valence-band top, in a gap of 2.85 eV.", "It was relaxed in r²SCAN in supercells of 72 and 192 sites, and from r²SCAN's structure in HSE06 and in PBEsol in 72, each at that method's own lattice constants, in a uniform background charge. Its distances and stretching constants are given for the large supercell in r²SCAN, and for the small one in the other two.", "In each of those, force constants were calculated for the guest and its first neighbours, and for any far-moved or spin-bearing atoms and their neighbours, by moves of ±0.02 Å, with symmetry used for equivalent atoms. In r²SCAN's small supercell that was done for the nearest 9 atoms, out to about the second neighbours, and every method takes the outer ones' part from there. HSE06 and PBEsol take the change from the small supercell to the large one from r²SCAN. Further out, to about 9 Å, the change in the force constants comes from the defect's strain and the pure crystal's third-order constants.", "Each phonon's rate of scattering is the T-matrix's, which holds to all orders for one defect in an endless crystal (after Mingo and others, 2010). It's averaged over the defect's orientations, multiplied by the concentration, and added to the phonon's other rates. A rate that is given for a frequency is a weighted mean over the phonons within about 12% of it, each scaled to it as the fourth power (or within about 20% and as the square, for the pure crystal's). So near a sharp resonance it can be far from the rate at that very frequency. Mass and bonds interfere, so their separate parts don't add up to the whole. A resonance here is a frequency at which one scattering channel's phase shift rises through an odd multiple of π/2, where that channel scatters as strongly as it can. It may be sharp or very broad, and is counted only if the shift goes on by at least 0.1π before it falls back. The shifts are found with the crystal's spectrum smoothed over about 0.2% of its highest frequency, so a resonance that needs a sharper feature of that spectrum, such as a flat band's edge, isn't counted. In 200 tests on coarser grids of frequencies and wavevectors, 96% gave the same result within 3%. In the others the lowest resonance moved by up to 60%, or was found on only one grid.", "The pure crystal was relaxed in each method, at 0 K and with no thermal expansion. HSE06's was relaxed in r²SCAN with the hybrid's change in the forces and stress added, as found in a supercell of 72 atoms.", "Its harmonic force constants come from moving each atom by ±0.02 Å, in r²SCAN in a supercell of 192 atoms. HSE06's and PBEsol's are those, plus the method's own difference from r²SCAN in 72 atoms. Each supercell has one k-point, away from Γ, and a cutoff of 420 eV. The dipoles' long-range part has VASP's Born charges in PBEsol, and the electronic permittivity in r²SCAN from our DFT code. It's multiplied by 1.06 in HSE06 and 0.89 in PBEsol, as fitted to their distant force constants.", "Its third- and fourth-order constants were fitted to the forces in small, randomly shaken supercells, in r²SCAN and in PBEsol. HSE06 has no fit of its own. It takes r²SCAN's, with the third order multiplied by 1.00, the ratio of the two methods' cubic forces in one shaken supercell.", "The conductivity is the lattice's alone, with three-phonon, four-phonon and natural isotope scattering, and is a mean over directions unless one is named. Relaxation times were summed over a mesh of 7,225 wavevectors, except in the three lowest branches, which our own script summed over 6,000 distinct ones that crowd towards Γ. There the three- and four-phonon rates are interpolated, with the three-phonon ones near Γ calculated on meshes two and four times as fine. For longer waves than were calculated, both are taken to fall as the square of the frequency. What the full solution of the Boltzmann equation adds to the relaxation times' result was taken from a mesh of 1,053 wavevectors, and the tunnelling between branches was added."], "known_error": "This method missed our pass mark against measurements at 300 K. For 11 impurities that give few free carriers, r²SCAN's added thermal resistivity is typically off by a factor of 1.6, either way, where the mark was 1.5. The worst three are off by 2.5 to 3, and the conductivity itself typically by 22%. Of 21 pairs of their samples that differ clearly, 15 are in the right order. A twelfth impurity gave no result. No oxide is in that check. It's much worse for dopants that give free carriers. For five in Si, 3C-SiC and GaN, the measured added resistivity is typically four times r²SCAN's, and can be far more, probably because the carriers' own scattering is left out. So these values aren't those of a crystal with that many free carriers. The change in the force constants is cut off beyond the nearest atoms, in every method alike. Against r²SCAN's own forces for a frozen sound wave, on ten dopants, that put the bonds' part of the scattering off by about 10% in the middle of the acoustic band, and by a typical factor of 1.5 (2.7 at worst) at the lowest frequencies tested, either way. Against published calculations of 12 defects, r²SCAN's added resistivity is within 40% for nine. For three shallow dopants it's about two to four times smaller than theirs, which we haven't explained."}, "results": {"r²SCAN": {"mean_conductivity_at_300_K_without_free_carriers_W_per_m_K": {"pure": 47.4, "1e17 per cm³": 47.4, "1e18 per cm³": 47.1, "1e19 per cm³": 44.9, "1e20 per cm³": 33.2, "1e21 per cm³": 15.1}, "defects_per_cm3_that_lower_it_by": {"a tenth": 2.1e+19, "half": 3.1e+20}, "with_1e20_defects_per_cm3": {"fall_at_300_K_percent": 30, "added_thermal_resistivity_at_300_K_m_K_per_kW": 9.0, "conductivity_at_300_K_with_part_of_the_scattering_W_per_m_K": {"the change of mass alone": 40.7, "the change of the bonds alone": 30.8}, "other_conductivities_W_per_m_K": {"across c, at 300 K": {"pure": 41.5, "with_defects": 30.4}, "along c, at 300 K": {"pure": 59.2, "with_defects": 38.9}, "at 200 K": {"pure": 80.8, "with_defects": 48.6}, "at 400 K": {"pure": 33.2, "with_defects": 25.3}, "at 600 K": {"pure": 20.8, "with_defects": 17.3}, "with boundaries that limit free paths to 20 nm, at 300 K": {"pure": 12.1, "with_defects": 9.42}, "with boundaries that limit free paths to 100 nm, at 300 K": {"pure": 23.9, "with_defects": 16.4}, "with boundaries that limit free paths to 1000 nm, at 300 K": {"pure": 37.8, "with_defects": 25.2}}, "below_which_half_of_the_heat_is_carried_by_relaxation_times_at_300_K": {"frequency_THz": {"pure": 3.1}, "free_path_nm": {"pure": 80}}, "mean_scattering_rates_of_phonons_at_300_K_per_ns": {"1.5 THz": {"by_the_defects": 1.6, "by_their_mass_alone": 0.46, "by_their_bonds_alone": 1.3, "in_the_pure_crystal": 15}, "2 THz": {"by_the_defects": 5.2, "by_their_mass_alone": 1.5, "by_their_bonds_alone": 6.5, "in_the_pure_crystal": 26}, "3 THz": {"by_the_defects": 57, "by_their_mass_alone": 7.9, "by_their_bonds_alone": 82, "in_the_pure_crystal": 52}, "4 THz": {"by_the_defects": 95, "by_their_mass_alone": 28, "by_their_bonds_alone": 110, "in_the_pure_crystal": 90}, "6 THz": {"by_the_defects": 170, "by_their_mass_alone": 60, "by_their_bonds_alone": 180, "in_the_pure_crystal": 170}, "8 THz": {"by_the_defects": 110, "by_their_mass_alone": 39, "by_their_bonds_alone": 110, "in_the_pure_crystal": 230}}}, "lowest_resonance": {"frequency_THz": 3.0}, "the_guest's_neighbours": [{"to": "2 O", "distance_Å": 2.17, "stretching_constant_eV_per_Å2": 3.6}, {"to": "4 O", "distance_Å": 2.23, "stretching_constant_eV_per_Å2": 2.4}], "Sn's_neighbours_in_the_pure_crystal": [{"to": "6 O", "distance_Å": 2.07, "stretching_constant_eV_per_Å2": 7.8}], "principal_stiffnesses_against_moving_that_atom_alone_eV_per_Å2": {"Na": [5.1, 8.9, 9.6], "Sn in the pure crystal": [20.3, 25.1, 33.6]}}, "HSE06": {"mean_conductivity_at_300_K_without_free_carriers_W_per_m_K": {"pure": 47.9, "1e17 per cm³": 47.9, "1e18 per cm³": 47.7, "1e19 per cm³": 45.5, "1e20 per cm³": 33.6, "1e21 per cm³": 15.1}, "defects_per_cm3_that_lower_it_by": {"a tenth": 2.1e+19, "half": 3.1e+20}, "with_1e20_defects_per_cm3": {"fall_at_300_K_percent": 30, "added_thermal_resistivity_at_300_K_m_K_per_kW": 8.9, "conductivity_at_300_K_with_part_of_the_scattering_W_per_m_K": {"the change of mass alone": 41.4, "the change of the bonds alone": 30.9}, "other_conductivities_W_per_m_K": {"across c, at 300 K": {"pure": 41.7, "with_defects": 30.6}, "along c, at 300 K": {"pure": 60.4, "with_defects": 39.6}, "at 200 K": {"pure": 82.1, "with_defects": 49.3}, "at 400 K": {"pure": 33.6, "with_defects": 25.7}, "at 600 K": {"pure": 21.0, "with_defects": 17.6}, "with boundaries that limit free paths to 20 nm, at 300 K": {"pure": 12.4, "with_defects": 9.62}, "with boundaries that limit free paths to 100 nm, at 300 K": {"pure": 24.1, "with_defects": 16.7}, "with boundaries that limit free paths to 1000 nm, at 300 K": {"pure": 38.1, "with_defects": 25.5}}, "below_which_half_of_the_heat_is_carried_by_relaxation_times_at_300_K": {"frequency_THz": {"pure": 3.1}, "free_path_nm": {"pure": 83}}, "mean_scattering_rates_of_phonons_at_300_K_per_ns": {"1.5 THz": {"by_the_defects": 1.7, "by_their_mass_alone": 0.45, "by_their_bonds_alone": 1.4, "in_the_pure_crystal": 14}, "2 THz": {"by_the_defects": 5.4, "by_their_mass_alone": 1.4, "by_their_bonds_alone": 7.3, "in_the_pure_crystal": 25}, "3 THz": {"by_the_defects": 53, "by_their_mass_alone": 7.8, "by_their_bonds_alone": 83, "in_the_pure_crystal": 51}, "4 THz": {"by_the_defects": 88, "by_their_mass_alone": 27, "by_their_bonds_alone": 110, "in_the_pure_crystal": 90}, "6 THz": {"by_the_defects": 170, "by_their_mass_alone": 60, "by_their_bonds_alone": 190, "in_the_pure_crystal": 170}, "8 THz": {"by_the_defects": 110, "by_their_mass_alone": 33, "by_their_bonds_alone": 120, "in_the_pure_crystal": 220}}}, "lowest_resonance": {"frequency_THz": 3.1}, "the_guest's_neighbours": [{"to": "2 O", "distance_Å": 2.17, "stretching_constant_eV_per_Å2": 3.4}, {"to": "4 O", "distance_Å": 2.24, "stretching_constant_eV_per_Å2": 2.2}], "Sn's_neighbours_in_the_pure_crystal": [{"to": "6 O", "distance_Å": 2.06, "stretching_constant_eV_per_Å2": 7.6}], "principal_stiffnesses_against_moving_that_atom_alone_eV_per_Å2": {"Na": [5.0, 8.0, 9.5], "Sn in the pure crystal": [20.4, 24.5, 33.9]}}, "PBEsol": {"mean_conductivity_at_300_K_without_free_carriers_W_per_m_K": {"pure": 38.6, "1e17 per cm³": 38.6, "1e18 per cm³": 38.4, "1e19 per cm³": 36.6, "1e20 per cm³": 27.2, "1e21 per cm³": 12.5}, "defects_per_cm3_that_lower_it_by": {"a tenth": 2.2e+19, "half": 3.2e+20}, "with_1e20_defects_per_cm3": {"fall_at_300_K_percent": 30, "added_thermal_resistivity_at_300_K_m_K_per_kW": 11, "conductivity_at_300_K_with_part_of_the_scattering_W_per_m_K": {"the change of mass alone": 33.5, "the change of the bonds alone": 25.4}, "other_conductivities_W_per_m_K": {"across c, at 300 K": {"pure": 33.7, "with_defects": 24.8}, "along c, at 300 K": {"pure": 48.3, "with_defects": 32.1}, "at 200 K": {"pure": 65.4, "with_defects": 39.6}, "at 400 K": {"pure": 27.1, "with_defects": 20.8}, "at 600 K": {"pure": 16.9, "with_defects": 14.2}, "with boundaries that limit free paths to 20 nm, at 300 K": {"pure": 10.9, "with_defects": 8.47}, "with boundaries that limit free paths to 100 nm, at 300 K": {"pure": 20.7, "with_defects": 14.3}, "with boundaries that limit free paths to 1000 nm, at 300 K": {"pure": 31.4, "with_defects": 21.1}}, "below_which_half_of_the_heat_is_carried_by_relaxation_times_at_300_K": {"frequency_THz": {"pure": 3.0}, "free_path_nm": {"pure": 68}}, "mean_scattering_rates_of_phonons_at_300_K_per_ns": {"1.5 THz": {"by_the_defects": 2.1, "by_their_mass_alone": 0.54, "by_their_bonds_alone": 1.9, "in_the_pure_crystal": 19}, "2 THz": {"by_the_defects": 7.1, "by_their_mass_alone": 1.8, "by_their_bonds_alone": 14, "in_the_pure_crystal": 33}, "3 THz": {"by_the_defects": 79, "by_their_mass_alone": 11, "by_their_bonds_alone": 98, "in_the_pure_crystal": 65}, "4 THz": {"by_the_defects": 130, "by_their_mass_alone": 36, "by_their_bonds_alone": 140, "in_the_pure_crystal": 110}, "6 THz": {"by_the_defects": 150, "by_their_mass_alone": 49, "by_their_bonds_alone": 150, "in_the_pure_crystal": 170}, "8 THz": {"by_the_defects": 110, "by_their_mass_alone": 62, "by_their_bonds_alone": 110, "in_the_pure_crystal": 310}}}, "lowest_resonance": {"frequency_THz": 2.7}, "the_guest's_neighbours": [{"to": "2 O", "distance_Å": 2.16, "stretching_constant_eV_per_Å2": 3.5}, {"to": "4 O", "distance_Å": 2.23, "stretching_constant_eV_per_Å2": 2.4}], "Sn's_neighbours_in_the_pure_crystal": [{"to": "6 O", "distance_Å": 2.07, "stretching_constant_eV_per_Å2": 7.3}], "principal_stiffnesses_against_moving_that_atom_alone_eV_per_Å2": {"Na": [4.9, 7.7, 9.3], "Sn in the pure crystal": [18.6, 22.7, 31.2]}}}, "agreement": "At 300 K, 1e20 of these defects per cm³ lower the mean conductivity by 30% in r²SCAN, 30% in HSE06 and 30% in PBEsol. So the methods roughly agree on the added resistivity, whose largest value is 1.22 times the smallest. Beside that of the Sn that it replaces, the guest's mean stiffness is 70% lower in r²SCAN, 72% lower in HSE06 and 70% lower in PBEsol. In every method the change of the bonds alone scatters more than that of mass. The lowest resonance is at 3.0 THz in r²SCAN, 3.1 THz in HSE06 and 2.7 THz in PBEsol.", "structure": {"host": {"cell_in_Å": {"r²SCAN": {"a": 4.765, "c": 3.207}, "HSE06": {"a": 4.756, "c": 3.194}, "PBEsol": {"a": 4.772, "c": 3.216}}, "sites_in_r²SCAN": [["Sn", "2a", 0.0, 0.0, 0.0], ["O", "4f", 0.3058, 0.3058, 0.0]], "starting_structure": "a measured one from the Crystallography Open Database"}, "the_guest's_place_in_r²SCAN_as_fractions_of_the_cell": [0.0, 0.0, 0.0], "nearby_atoms_in_r²SCAN_in_Å_from_the_guest_with_x_along_a_and_y_in_the_plane_of_a_and_b": [["Na", 0.0, 0.0, 0.0], ["O", -1.53, -1.53, 0.0], ["O", 1.53, 1.53, 0.0], ["O", 0.99, -0.99, 1.74], ["O", -0.99, 0.99, 1.74], ["O", 0.99, -0.99, -1.74], ["O", -0.99, 0.99, -1.74], ["Sn", 0.0, 0.0, 3.14], ["Sn", 0.0, 0.0, -3.14]]}, "notes": {"on all the methods": ["These values are for this defect alone, spread at random, with no clusters or precipitates. The higher concentrations may be far more than the crystal can dissolve.", "A charged defect comes with free carriers or with other defects that balance its charge, and their own scattering is left out, as is any heat that carriers conduct. For a shallow dopant, the free carriers can scatter more than the dopant does.", "The charge's pull on the ions is included only within the supercell. In 16 tests in r²SCAN, carrying it on to 11 Å by Coulomb's law typically raised the added resistivity by about 10% (from −4 to +21%), so it's probably a little low here, unless other charges screen that pull. The rates at the lowest frequencies typically rose by half, and at most nearly threefold, while some others fell. In 56 more tests it moved the lowest resonance by over 10% in about a tenth, and at most by a factor of two.", "Spin–orbit coupling is left out.", "In r²SCAN, the added resistivity at 1e20 per cm³ changes by 2% without the finest mesh of wavevectors, by relaxation times, and by 16% if the second neighbours' own force constants come from the strain alone. So the change in the bonds reaches far, and some of it probably lies beyond the atoms that were moved.", "The pure crystal's own force constants and scattering rates were calculated once beforehand, in 563 core-hours, which the runs below leave out.", "VASP prints its BRMIX warning once in a charged cell's first, rough run, since that starts from neutral atoms' density. That one is harmless."]}, "run_times": ["r²SCAN relaxation in VASP (72 atoms): 1,076 s on 16 vCPUs (AMD EPYC).", "r²SCAN force constants in VASP (72 atoms): 1,976 s on 16 vCPUs (AMD EPYC).", "the change in the force constants, and the supercell's stability, 4 runs: 1 to 2 s each on 4 vCPUs (AMD EPYC).", "r²SCAN relaxation in VASP, 2 runs (192 atoms): 1,296 to 10,620 s each on 32 vCPUs (AMD EPYC).", "r²SCAN force constants in VASP, 3 runs (192 atoms): 2,893 to 4,246 s each on 32 vCPUs (AMD EPYC, Intel Xeon).", "the T-matrix, and the Boltzmann equation in phono3py, 3 runs: 235 to 404 s each on 16 vCPUs (AMD EPYC, Intel Xeon).", "the scattering's phase shifts, for any resonances, 3 runs: 78 to 99 s each on 16 vCPUs (Intel Xeon).", "HSE06 relaxation in VASP (72 atoms): 719 s on 32 vCPUs (AMD EPYC).", "HSE06 force constants in VASP, 3 runs (72 atoms): 1,227 to 2,149 s each on 32 vCPUs (AMD EPYC, Intel Xeon).", "PBEsol relaxation in VASP (72 atoms): 201 s on 16 vCPUs (AMD EPYC).", "PBEsol force constants in VASP (72 atoms): 671 s on 16 vCPUs (Intel Xeon)."]}